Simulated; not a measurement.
{"formula": "ZnC4N2S4O8F12", "space_group": "P2_1/c", "property": "effective masses", "method": {"name": "r²SCAN+rVV10 without spin–orbit coupling or phonons, as the bare bands' conductivity masses, averaged over each edge's carriers at 300 K", "program": "The DFT code and BoltzTraP2 26.3.1"}, "notes": ["A carrier's mass is the harmonic mean over directions.", "The distance to the next band is the least at one k-point, among the states within 0.1 eV of the edge.", "A density-of-states mass gives the effective density of states at 300 K, and can lie under the conductivity mass where a band isn't parabolic.", "Values are capped at 50 mₑ. A heavier mass is only rough, and the interpolation's noise can make it far too light.", "Coordinates of k are in the reciprocal axes of the conventional cell.", "The remaining notes are on the crystal's structure and ground state.", "The gap in r²SCAN+rVV10 is typically 20 to 30% too narrow, by our tests."], "caution": "Some of these results are doubtful; see the notes after them.", "structure": {"cell": {"a": 11.306, "b": 5.009, "c": 15.969, "beta": 122.28}, "sites": [["Zn", "2a", 0, 0, 0], ["C", "4e", 0.1792, 0.0479, 0.7772], ["C", "4e", 0.3976, 0.0951, 0.5561], ["N", "4e", 0.2795, 0.0868, 0.6619], ["S", "4e", 0.14, 0.4973, 0.1494], ["S", "4e", 0.3096, 0.1989, 0.1033], ["O", "4e", 0.0182, 0.1706, 0.5862], ["O", "4e", 0.1128, 0.7176, 0.6326], ["O", "4e", 0.1817, 0.11, 0.0121], ["O", "4e", 0.4078, 0.0014, 0.1656], ["F", "4e", 0.0693, -0.0273, 0.7805], ["F", "4e", 0.2065, 0.1966, 0.3017], ["F", "4e", 0.2888, 0.6, 0.3386], ["F", "4e", 0.312, 0.595, 0.9967], ["F", "4e", 0.4306, 0.2438, 0.005], ["F", "4e", 0.5126, 0.511, 0.1306]], "relaxed_in": "r²SCAN+rVV10", "starting_structure": "a measured one from the Crystallography Open Database"}, "values": {"electron_mass_mₑ": 13, "electron_masses_by_direction_mₑ": {"along b": 6.0, "at 5° from the normal to the bc plane": 22, "at 5° from c": 37}, "electron_density_of_states_mass_mₑ": 8.8, "effective_density_of_conduction_states_at_300_K_per_cm3": 6.6e+20, "conduction_bottom_at": "Γ", "distance_to_the_next_conduction_band_eV": 0.0, "hole_mass_mₑ": 21, "hole_masses_by_direction_mₑ": {"along b": 12, "along a": 16, "normal to the ab plane": "over 50"}, "hole_density_of_states_mass_mₑ": 13, "effective_density_of_valence_states_at_300_K_per_cm3": 1.1e+21, "valence_top_at": "zone-boundary point k = (0.5, 0, 0)", "distance_to_the_next_valence_band_eV": 0.0}, "ground_state": {"method": "r²SCAN+rVV10", "program": "dft", "energy_above_hull_meV_per_atom": 233, "magnetic_order": "none"}, "notes_on_the_results": {"notes": ["Holes, whose edge lies at the zone-boundary point k = (0.5, 0, 0): 12.1 mₑ along b, 16.4 along a and 700 normal to the ab plane, with a harmonic mean of 20.7. Their density-of-states mass, with all bands and valleys, is 12.8 mₑ. Two bands meet at the edge.", "The remaining notes are on the crystal's structure and ground state.", "The crystal's relaxation moved far from the starting structure.", "Its volume ends 8% smaller than in the measured structure from which it began. The calculation leaves out thermal and zero-point expansion."], "on_the_method": {"known_error": "We have no test on bands as narrow as its electrons' and holes', whose masses depend strongly on the functional, and whose real carriers often hop as small polarons."}}, "run_times": {"this_property": ["r²SCAN+rVV10 single point with band energies, 5 runs (62 atoms, 16 k-points): from 21 s (bands at 8 k-points) to 3.0 min (bands at 320 k-points) on 16 vCPUs (AMD EPYC), summing to 7.6 min.", "BoltzTraP2, band interpolation and Boltzmann transport (62 atoms, 12 bands, 121 irreducible k-points): 4 s on 4 vCPUs (Intel Xeon).", "Together these used 2.0 vCPU-hours."]}}